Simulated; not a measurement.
{"formula": "CuPtSe3", "space_group": "C2/m", "property": "optical response and colour of a metal", "method": {"name": "r²SCAN", "program": "dft", "known_error": "In our tests on 21 metals, its reflectance near 633 nm missed the measured one by 4 percentage points in the median, but by 19 to 28 in copper, TiN and AuAl₂, and in an earlier test by 38 in VN."}, "notes": ["The spectrum is that of independent particles, without local fields or spin–orbit coupling. The free electrons' damping isn't calculated, but taken as 0.1 eV. The transitions between bands are smeared by 0.1 eV, and their lifetimes, which would smooth peaks and dips, are left out.", "A reflectance is a flat surface's at normal incidence, and the colour is that of its mirror reflection in daylight. They and ε are means over polarisations. The film is free-standing and has that mean ε, and the sunlight is AM1.5G. The sphere is far smaller than the wavelength, and a value for a range is a mean over photon energy.", "r²SCAN puts the filled d bands of Cu too high, so any transitions from them begin too low, in a true metal by some tenths of an eV.", "The lowest plasmon is taken as the first energy at which ε₁ rises through zero with an ε₂ under 2, or under 5 if that zero is sharp. The strongest peak of energy loss can lie far higher. Over 8 eV ε₁ often grazes zero, so the plasmon can be many eV wide, and another zero could have counted. Its energy hasn't been tested against measurement."], "values": {"unscreened_plasma_energy_of_free_electrons_eV": 2.48, "least_unscreened_plasma_energy_over_polarisations_eV": 1.38, "polarisation_of_plasmon_and_onset": "in the direction in which the crystal conducts best", "lowest_plasmon_eV": 20.0, "interband_onset_eV": null, "reflectance_percent": {"450 nm": 51, "550 nm": 48, "633 nm": 47, "650 nm": 47}, "permittivity_at_633_nm": {"ε1": 8.5, "ε2": 18}, "interband_ε2": {"0.5 eV": 14, "0.75 eV": 11, "1 eV": 17, "1.25 eV": 16, "1.5 eV": 18, "2 eV": 18, "3 eV": 14, "5 eV": 4.5}, "colour_CIELAB": {"L*": 75, "a*": 1, "b*": -3, "C*": 4}, "sunlight_absorbed_by_an_opaque_piece_percent": 52, "daylight_through_a_10_nm_film_percent": 25, "width_of_hyperbolic_range_eV": 0.0, "absorption_of_a_small_sphere_in_water_um2_per_um3": {"400 to 700 nm": 13, "700 to 1350 nm": 4.7}, "mean_interband_ε2_from_800_to_2500_nm": 15}, "structure": {"cell": {"a": 6.398, "b": 11.315, "c": 6.044, "beta": 112.09}, "sites": [["Cu", "4i", 0.1337, 0, 0.3202], ["Pt", "4g", 0, 0.3341, 0], ["Se", "4i", 0.2628, 0, 0.7557], ["Se", "8j", 0.2307, 0.3162, 0.7454]], "relaxed_in": "r²SCAN", "starting_structure": "a calculated one from the Alexandria database"}, "ground_state": {"method": "r²SCAN", "program": "dft", "energy_above_hull_meV_per_atom": 69, "magnetic_order": "none"}, "notes_on_the_results": {"notes": ["The free electrons' plasma energy is 2.48 eV (3.3 at 3° from a, 2.4 nearly perpendicular to the ab plane and 1.4 along b). The plasmon is given for light polarised in the direction in which the crystal conducts best. That polarisation's ε₁ first rises through zero at 0.73 eV, but with an ε₂ of 13 that is too damped to count as a plasmon. The lowest zero that is sharp, or has little loss, is the plasmon at 20.00 eV.", "Up to 8 eV, the mean ε₂ of the transitions between bands has local peaks of 18 at 2.4 eV and 7.6 at 6.0 eV. For light polarised in the direction in which the crystal conducts best, the ε₂ of the transitions between bands is already over 1 at 0.3 eV, the lowest energy that is looked at, so no onset is given. A clear window, in which it stays under 1 just above the plasmon, is looked for only where the plasmon lies under 5 eV.", "At 633 nm, depending on the polarisation, the reflectance runs from 46 to 49%, a contrast of 3 points.", "Between 0.5 and 5 eV, a small sphere of it in water absorbs with its most prominent peak at 4.09 eV, where its cross-section for each volume is 65 μm² per μm³ and ε is −2.2 + 5.6i for the polarisation that absorbs most. The sphere's plasmon needs ε₁ near −3.5 and a small ε₂.", "From 6.63 eV to 7.98 eV, ε₁ is negative for one polarisation and positive for another, and that is the widest of several such stretches. But to count as hyperbolic it has to be larger in size than ε₂ in both, and no such range is 0.05 eV wide. Within that stretch it comes nearest at 6.96 eV, where ε is −0.61 + 5.6i along b and 0.97 + 5.4i perpendicular to the ab plane."]}, "run_times": {"this_property": ["r²SCAN single point with independent-particle optics (10 atoms, 7×7×7 k-mesh, 155 bands, k·p interpolation between the k-points): 2.4 min on 16 vCPUs (Intel Xeon)."]}}